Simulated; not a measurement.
{"material": "amorphous SiO₂/largely crystalline HfO₂ with an oxide layer of 50% Mg and 50% Th", "family": "dipole layers between amorphous silica and largely crystalline hafnia", "design": {"dopant": "Th", "codopant": "Mg", "share": 50}, "added_cations_1e14_per_cm2": {"Mg": 3.63, "Th": 3.63}, "method": "Learned potentials made this structure. NEP89 quenched the two films, and PET-MAD relaxed them, and then, with every mass set to 25 u, melted the middle of the stack at 5000 K, held it at 3200 K for 4.5 ps, cooled it to 1400 K in 9 ps and then to 100 K, and relaxed it. r²SCAN at 500 eV (PAW, Γ point, dipole correction) then relaxed it for up to 12 steps, towards 0.12 eV/Å. Atoms tagged 0 stayed where the potentials put them, and those tagged 2 moved as one body. The undoped stacks' and crystalline oxides' values were calculated beforehand in the DFT code, with the same PAW files. A threshold shift is the vacuum step of a blank, which is the same stack with a layer of HfO₂, less this stack's.", "check_against_measurements": "This method missed its check: for six elements, differences between mean shifts were 0.32 V off, where 0.25 was allowed and predicting no change gives 0.44. That supports a large change's direction, and not its size. The other quantities are unchecked. No measured shift was compared for Th.", "limits": "There is no silicon channel, gate metal or fixed charge, and the layer was put at the interface by hand. The potentials have no explicit long-range electrostatics. PET-MAD's energies favour large dipoles more than r²SCAN's do, so it probably exaggerates differences between layers. The slab's free faces can set its gap. The melt's height is fixed by an assumed volume for each oxide, which the added thickness mostly repeats.", "note": "This is one small glass. Its step scatters from glass to glass by 0.6 to 1.2 V, depending on the layer, so only the mean of many is a prediction. A state's shares are as the DFT code divides it among the atoms, and another division would give other shares.", "zero_of_the_shifts": "The blank only adds HfO₂ to HfO₂, which should shift nothing, yet its vacuum step lies 0.26 ± 0.05 V from that of the stack with no layer, for an unknown cause. So the zero of these shifts is unsure by about that much, and those from the blank were mostly more negative than the measured ones.", "threshold_shift_of_all_cells_V": {"mean": -0.279, "standard_error": 0.066, "cells": 128, "mean_from_the_stack_with_no_layer": -0.014}, "r2SCAN": {"vacuum_step_hafnia_less_silica_eV": -2.715, "slab_gap_eV": 3.096, "highest_filled_state_shares": {"O": 0.93, "Si": 0.05, "Hf": 0.0, "Th": 0.0, "Mg": 0.02}, "lowest_empty_state_shares": {"O": 0.4, "Si": 0.0, "Hf": 0.6, "Th": 0.0, "Mg": 0.0}, "threshold_shift_V": 0.771, "largest_force_left_eV_per_angstrom": 0.08, "dopants": {"Mg": {"effective_coordination_number": 4.13, "oxygen_bond_angstrom": 2.012, "share_of_its_oxygens_on_Si": 0.62, "share_of_its_oxygens_on_Hf": 0.44}, "Th": {"effective_coordination_number": 5.04, "oxygen_bond_angstrom": 2.317, "share_of_its_oxygens_on_Si": 0.5, "share_of_its_oxygens_on_Hf": 0.5}}, "Si_O_Si_bridges": 39, "oxygens_on_one_Si": 18, "O_O_bonds": 0}, "structure_from_the_learned_potentials": {"cell_angstrom": [10.5, 10.5, 29.0], "elements": "O O O O O Si Si O Si Si Si Si O O O O O O Si O O O Si O Si Si O Si Si O O O O O O Si O O O O Si O O O O Si Si Si O O O Si Si Si O O O O O O O Si O O O Si O O Si Si O O Hf Hf O Hf Hf O Hf O O O O O Hf O O O O Hf O O Hf Hf Hf Hf Hf O Hf O O Hf Hf O O O O O O O O Hf O O Hf O Hf O O O O O Hf O O Hf O O O O O Hf O O O O Hf O Hf O O O Hf O O Th Mg O O O O Th O O Mg O Th Th O O Mg O O Mg", "tags": "11100010101011010011110001001100010111001110101101010011110111000111000021212112221112111112212111112221211122222222222121111112212221112112122211111111111111111111", "positions_angstrom": [[9.704, 8.927, 13.206], [10.445, 8.279, 8.453], [6.726, 8.748, 17.386], [3.056, 2.138, 5.365], [9.836, 2.84, 7.658], [6.588, 8.017, 8.614], [6.958, 5.752, 13.457], [6.633, 6.939, 7.41], [3.404, 9.844, 10.142], [5.746, 5.693, 6.922], [0.168, 6.978, 9.429], [9.728, 3.36, 6.103], [2.125, 0.014, 10.875], [3.556, 1.262, 13.708], [7.892, 8.933, 8.46], [4.681, 0.119, 10.732], [4.562, 0.267, 6.532], [6.863, 2.815, 7.598], [7.882, 6.514, 10.907], [5.588, 2.89, 9.916], [4.479, 0.465, 17.328], [6.708, 7.282, 10.062], [1.737, 2.535, 6.199], [1.404, 1.349, 7.275], [3.181, 6.99, 6.778], [3.039, 7.004, 10.028], [0.522, 5.616, 8.607], [4.098, 9.515, 7.399], [9.88, 0.859, 17.61], [0.887, 6.971, 16.166], [2.936, 9.624, 8.55], [5.341, 8.984, 8.288], [10.031, 4.957, 6.228], [0.007, 0.626, 12.167], [1.696, 6.51, 6.377], [1.127, 1.236, 11.187], [3.684, 8.324, 10.669], [3.665, 6.009, 13.583], [3.284, 7.019, 8.412], [5.412, 4.876, 8.284], [2.86, 2.669, 13.241], [0.544, 1.756, 9.768], [9.364, 6.924, 10.372], [1.871, 3.975, 6.967], [6.464, 2.042, 12.803], [6.883, 3.196, 6.003], [4.185, 5.194, 12.273], [8.053, 1.702, 12.813], [3.531, 8.483, 6.276], [8.714, 2.676, 11.762], [0.426, 2.668, 5.243], [3.407, 7.577, 14.092], [5.512, 3.273, 8.398], [0.095, 1.511, 8.23], [6.329, 6.361, 14.838], [7.669, 6.907, 12.515], [3.677, 5.759, 10.854], [0.879, 7.243, 18.952], [6.562, 4.777, 5.874], [9.462, 9.543, 10.45], [8.563, 0.571, 16.679], [9.342, 9.422, 8.843], [9.449, 0.382, 8.132], [4.343, 6.039, 6.198], [8.344, 2.953, 5.395], [9.464, 9.928, 11.99], [1.459, 7.129, 10.377], [3.625, 7.329, 15.727], [0.892, 5.282, 7.068], [4.426, 1.811, 6.156], [4.299, 2.592, 7.579], [5.72, 2.302, 5.308], [7.274, 1.797, 23.327], [0.183, 3.348, 19.568], [2.021, 0.653, 23.746], [10.313, 6.194, 17.599], [3.773, 1.804, 23.327], [5.321, 9.473, 20.115], [7.165, 8.818, 19.37], [2.018, 5.907, 23.754], [0.27, 3.057, 21.748], [9.021, 8.346, 23.696], [5.029, 1.816, 19.698], [7.962, 4.934, 10.893], [3.732, 3.502, 19.371], [5.525, 0.653, 23.75], [5.66, 4.287, 20.1], [3.728, 5.728, 18.634], [2.1, 10.12, 16.031], [6.982, 2.144, 19.736], [9.054, 4.48, 20.095], [0.268, 5.582, 21.94], [3.768, 7.057, 23.324], [0.357, 8.956, 19.628], [9.021, 9.714, 22.218], [6.417, 0.367, 16.712], [7.211, 5.328, 19.166], [3.856, 3.448, 17.344], [7.485, 7.132, 16.388], [6.044, 7.023, 19.688], [9.018, 5.905, 23.757], [0.27, 1.8, 23.327], [5.522, 9.718, 22.222], [6.464, 2.292, 16.081], [5.52, 5.909, 23.754], [2.073, 9.81, 20.16], [0.188, 1.92, 16.683], [2.524, 1.802, 18.919], [7.273, 0.332, 21.929], [5.52, 3.095, 23.702], [9.022, 3.092, 23.71], [2.02, 9.72, 22.218], [2.017, 8.348, 23.69], [0.27, 8.308, 21.737], [7.271, 7.054, 23.326], [0.27, 0.335, 21.932], [9.02, 4.464, 22.235], [7.28, 3.054, 21.748], [5.517, 8.349, 23.696], [8.426, 7.004, 18.504], [3.771, 8.309, 21.738], [9.611, 1.698, 19.037], [0.069, 7.341, 14.249], [3.5, 8.635, 18.387], [0.382, 4.37, 17.919], [3.784, 0.176, 19.186], [8.776, 5.472, 16.421], [7.275, 8.304, 21.74], [3.77, 5.581, 21.941], [1.891, 7.96, 13.791], [3.774, 0.335, 21.934], [5.521, 4.469, 22.232], [2.022, 3.094, 23.702], [7.453, 3.42, 18.342], [1.987, 4.178, 20.15], [10.347, 5.718, 13.332], [0.269, 7.056, 23.324], [8.776, 1.633, 14.26], [4.095, 7.377, 19.715], [9.019, 0.648, 23.748], [8.956, 9.414, 20.13], [7.272, 5.581, 21.94], [2.018, 4.467, 22.231], [3.772, 3.057, 21.745], [6.254, 5.656, 17.389], [8.374, 3.198, 15.888], [6.74, 3.444, 11.265], [8.933, 8.093, 15.484], [7.084, 0.397, 18.825], [2.446, 3.33, 14.661], [7.89, 4.486, 13.864], [5.306, 0.028, 12.868], [4.474, 8.594, 13.502], [1.716, 2.432, 12.095], [2.284, 8.376, 16.762], [5.806, 5.169, 12.426], [4.326, 5.302, 16.35], [2.516, 1.593, 16.234], [7.982, 0.077, 12.358], [6.602, 10.149, 14.877], [8.612, 9.998, 14.778], [3.864, 3.646, 12.448], [0.116, 9.964, 17.948], [9.34, 4.423, 12.323]]}, "structure_after_r2SCAN": {"cell_angstrom": [10.5, 10.5, 29.0], "elements": "O O O O O Si Si O Si Si Si Si O O O O O O Si O O O Si O Si Si O Si Si O O O O O O Si O O O O Si O O O O Si Si Si O O O Si Si Si O O O O O O O Si O O O Si O O Si Si O O Hf Hf O Hf Hf O Hf O O O O O Hf O O O O Hf O O Hf Hf Hf Hf Hf O Hf O O Hf Hf O O O O O O O O Hf O O Hf O Hf O O O O O Hf O O Hf O O O O O Hf O O O O Hf O Hf O O O Hf O O Th Mg O O O O Th O O Mg O Th Th O O Mg O O Mg", "tags": "11100010101011010011110001001100010111001110101101010011110111000111000021212112221112111112212111112221211122222222222121111112212221112112122211111111111111111111", "positions_angstrom": [[9.476, 8.89, 13.189], [10.42, 8.26, 8.381], [6.234, 8.625, 17.223], [3.056, 2.138, 5.365], [9.836, 2.84, 7.658], [6.588, 8.017, 8.614], [6.808, 5.677, 13.308], [6.633, 6.939, 7.41], [3.375, 9.845, 10.129], [5.746, 5.693, 6.922], [0.131, 6.985, 9.386], [9.728, 3.36, 6.103], [2.141, 0.058, 10.92], [3.354, 1.309, 13.746], [7.892, 8.933, 8.46], [4.676, 0.11, 10.661], [4.562, 0.267, 6.532], [6.863, 2.815, 7.598], [7.848, 6.465, 10.838], [5.514, 2.867, 9.907], [4.044, 0.292, 17.148], [6.669, 7.282, 10.06], [1.737, 2.535, 6.199], [1.404, 1.349, 7.275], [3.181, 6.99, 6.778], [2.967, 7.026, 9.994], [0.522, 5.616, 8.607], [4.098, 9.515, 7.399], [9.49, 0.722, 17.471], [0.589, 6.798, 16.029], [2.936, 9.624, 8.55], [5.341, 8.984, 8.288], [10.031, 4.957, 6.228], [-0.042, 0.547, 12.191], [1.696, 6.51, 6.377], [1.056, 1.212, 11.212], [3.629, 8.321, 10.671], [3.509, 5.991, 13.405], [3.284, 7.019, 8.412], [5.412, 4.876, 8.284], [2.73, 2.726, 13.23], [0.515, 1.736, 9.783], [9.318, 6.898, 10.313], [1.871, 3.975, 6.967], [6.341, 1.995, 12.718], [6.883, 3.196, 6.003], [4.073, 5.155, 12.124], [7.918, 1.608, 12.706], [3.531, 8.483, 6.276], [8.622, 2.591, 11.692], [0.426, 2.668, 5.243], [3.167, 7.535, 13.938], [5.512, 3.273, 8.398], [0.095, 1.511, 8.23], [6.059, 6.312, 14.594], [7.633, 6.818, 12.458], [3.538, 5.701, 10.727], [0.312, 7.048, 18.853], [6.562, 4.777, 5.874], [9.526, 9.497, 10.417], [8.157, 0.445, 16.572], [9.347, 9.414, 8.81], [9.449, 0.382, 8.132], [4.343, 6.039, 6.198], [8.344, 2.953, 5.395], [9.37, 9.894, 11.944], [1.396, 7.2, 10.351], [3.342, 7.238, 15.567], [0.892, 5.282, 7.068], [4.426, 1.811, 6.156], [4.299, 2.592, 7.579], [5.72, 2.302, 5.308], [6.749, 1.641, 23.14], [-0.341, 3.256, 19.372], [1.496, 0.497, 23.56], [9.835, 6.117, 17.378], [3.249, 1.648, 23.14], [4.828, 9.337, 19.944], [6.662, 8.658, 19.199], [1.493, 5.751, 23.568], [-0.254, 2.901, 21.561], [8.496, 8.191, 23.509], [4.52, 1.653, 19.548], [7.916, 4.885, 10.801], [3.24, 3.341, 19.178], [5.001, 0.497, 23.563], [5.169, 4.126, 19.899], [3.197, 5.532, 18.452], [1.658, 10.0, 15.827], [6.46, 2.013, 19.568], [8.514, 4.322, 19.914], [-0.256, 5.426, 21.753], [3.244, 6.901, 23.137], [-0.152, 8.794, 19.455], [8.497, 9.558, 22.031], [6.012, 0.221, 16.56], [6.682, 5.182, 18.87], [3.462, 3.256, 17.185], [7.019, 7.04, 16.215], [5.51, 6.859, 19.481], [8.494, 5.749, 23.57], [-0.254, 1.644, 23.14], [4.998, 9.562, 22.034], [6.069, 2.103, 15.854], [4.996, 5.753, 23.567], [1.566, 9.654, 19.98], [-0.178, 1.774, 16.557], [2.074, 1.616, 18.672], [6.749, 0.176, 21.742], [4.996, 2.939, 23.514], [8.497, 2.936, 23.523], [1.496, 9.565, 22.031], [1.493, 8.192, 23.503], [-0.255, 8.152, 21.55], [6.747, 6.898, 23.14], [-0.255, 0.179, 21.745], [8.496, 4.308, 22.048], [6.756, 2.899, 21.561], [4.992, 8.193, 23.509], [7.891, 6.888, 18.348], [3.247, 8.153, 21.551], [9.181, 1.556, 18.876], [-0.184, 7.233, 14.123], [3.003, 8.456, 18.224], [-0.155, 4.276, 17.72], [3.305, -0.007, 19.004], [8.238, 5.314, 16.361], [6.751, 8.148, 21.553], [3.245, 5.425, 21.754], [1.63, 7.848, 13.66], [3.25, 0.179, 21.747], [4.996, 4.313, 22.045], [1.498, 2.938, 23.515], [6.948, 3.238, 18.131], [1.473, 4.001, 19.966], [10.226, 5.581, 13.259], [-0.256, 6.9, 23.137], [8.569, 1.49, 14.184], [3.561, 7.154, 19.52], [8.495, 0.492, 23.561], [8.451, 9.27, 19.952], [6.748, 5.425, 21.753], [1.493, 4.312, 22.044], [3.248, 2.901, 21.558], [5.73, 5.525, 17.125], [7.986, 3.057, 15.775], [6.696, 3.406, 11.205], [8.641, 7.88, 15.459], [6.6, 0.27, 18.659], [2.38, 3.482, 14.64], [7.689, 4.388, 13.743], [5.114, 0.038, 12.821], [4.181, 8.629, 13.422], [1.538, 2.456, 12.15], [1.947, 8.264, 16.532], [5.691, 5.151, 12.222], [3.781, 5.079, 16.055], [2.147, 1.448, 16.092], [7.858, 0.027, 12.171], [6.362, 9.964, 14.749], [8.369, 9.861, 14.736], [3.763, 3.612, 12.384], [-0.31, 9.804, 17.774], [9.249, 4.326, 12.22]]}, "run_times": ["melt and quench of 2 cells with the learned potential PET-MAD, 64 runs (164 atoms): 2,047 to 6,307 s each on 4 vCPUs (AMD EPYC, Intel Xeon).", "r²SCAN relaxation, 128 runs (164 atoms): 174 to 1,179 s each on 16 vCPUs (AMD EPYC, Intel Xeon).", "HSE06 single point, 4 runs (164 atoms): 700 to 747 s each on 16 vCPUs (AMD EPYC)."]}